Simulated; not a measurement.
{"formula": "Zr3RuZn2", "space_group": "P-3m1", "property": "relaxed structure and formation energy", "method": {"name": "r²SCAN", "program": "dft", "known_error": "On alloys and other crystals with few anions or none in our tests, it missed measured formation enthalpies by 0.05 eV per atom and volumes by 1.5% on average. Its competing phases and elements may have used any of our builds. Put on one zero, their energies agreed within 0.13 meV per atom in nine of ten, but about one magnetic run in fifty ended in another state."}, "notes": ["A learned potential took the relaxation's first steps, and DFT finished it. No distortion of lower symmetry was looked for, except any that an order of spins or orbitals brings, so the crystal may be unstable against one.", "The hull is built from a list of measured and predicted phases of these elements, in the same method. Most of those were relaxed by a learned potential and then loosely by DFT, which in a few left the potential's cell as it was.", "In our tests the cohesive energies of 22 transition metals missed by 0.4 eV per atom on average, and a compound carries its elements' errors in proportion.", "The states at the Fermi level are averaged over about 0.1 eV.", "A label such as Zr1 counts that element's sites, in the structure's order.", "The formation energy is relative to ω-Zr (lower in r²SCAN than its usual form), hcp Ru and hcp Zn.", "Our list of phases has no other structure of this formula, so none was compared."], "values": {"formation_energy_eV_per_atom": -0.4, "energy_above_hull_meV_per_atom": 54, "cohesive_energy_eV_per_atom": 4.79, "band_gap_eV": 0.0, "states_at_fermi_level_per_eV_per_atom": 0.39, "unenhanced_sommerfeld_coefficient_mJ_per_K2_per_mol_of_atoms": 0.92, "density_g_per_cm3": 7.76, "volume_Å3_per_atom": 18.02, "magnetic_order": "none", "dimensions_of_bonding": 3, "is_polar": false, "nearest_neighbours_Å": {"Zr–Zn": 2.84, "Zr–Ru": 2.86}, "neighbours": {"Zr1": "6 Zn at 2.87 Å, 2 Ru at 2.88 Å and 6 Zr at 3.30 Å", "Zr2": "5 Zn (4 at 2.84 and 1 at 2.92 Å), 3 Ru at 2.86 Å and 6 Zr (3 at 3.30 and 3 at 3.31 Å)", "Ru": "8 Zr (6 at 2.86 and 2 at 2.88 Å) and 6 Zn at 3.28 Å", "Zn": "8 Zr (4 at 2.84, 3 at 2.87 and 1 at 2.92 Å) and 3 Ru at 3.28 Å"}, "shortest_distances_of_other_pairs_Å": {"Zn–Zn": 3.36}, "lowest_mixture_of_other_formulas": [{"formula": "ZrZn", "space_group": "Pm-3m", "share_of_atoms": 0.667, "formation_energy_eV_per_atom": -0.322, "structure_is_from": "the Materials Project"}, {"formula": "ZrRu", "space_group": "Pm-3m", "share_of_atoms": 0.333, "formation_energy_eV_per_atom": -0.72, "structure_is_from": "the Materials Project"}], "energy_above_that_mixture_meV_per_atom": 54}, "structure": {"cell": {"a": 4.654, "c": 5.764}, "sites": [["Zr", "1a", 0, 0, 0], ["Zr", "2d", "1/3", "2/3", 0.3322], ["Ru", "1b", 0, 0, 0.5], ["Zn", "2d", "1/3", "2/3", 0.8252]], "relaxed_in": "r²SCAN", "before_relaxation": {"source": "a calculated one from the Alexandria database", "space_group": "P-3m1", "cell": {"a": 4.677, "c": 5.81}, "sites": [["Zr", "1a", 0, 0, 0], ["Zr", "2d", "1/3", "2/3", 0.3338], ["Ru", "1b", 0, 0, 0.5], ["Zn", "2d", "1/3", "2/3", 0.8283]]}}, "notes_on_the_results": {"notes": ["No lower state came from starting with parallel spins."]}, "run_times": {"relaxation_and_ground_state": ["The learned potential PET-MAD, first guess at the structure, which DFT may not use (6 atoms): 9 s on 4 vCPUs (Intel Xeon).", "r²SCAN single point, 5 runs (6 atoms): from 8 s (100 k-points, spin-polarised) to 17 s (972 k-points) on 4 vCPUs (Intel Xeon), summing to 61 s.", "r²SCAN relaxation (6 atoms, 448 k-points, 5 steps): 16 s on 4 vCPUs (Intel Xeon).", "r²SCAN single point with band energies (6 atoms, 525 k-points, bands at 231 k-points): 18 s on 4 vCPUs (Intel Xeon).", "Together these used 6.9 vCPU-minutes."]}}